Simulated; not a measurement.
{"formula": "Ag2In2TeSe3", "space_group": "C2", "property": "point defect", "of": {"defect": "Te vacancy"}, "method": {"name": "r²SCAN+rVV10 supercell at one k-point, searched from several starting structures in PBEsol, corrected for its size, and set against HSE06's band edges", "program": "VASP 6.6.1, with our DFT code for the band edges and the permittivity, and pydefect 0.10.1 for the correction", "known_error": "Seven anion vacancies' levels were 0.6 eV from measured ones on average; formation energies were 0.5 eV off for Schottky and Frenkel pairs, nearly all in halides, and a like calculation of neutral oxygen vacancies was 0.8 eV off."}, "notes": ["The remaining notes are on the crystal's structure and ground state.", "r²SCAN+rVV10 puts Cu's and Ag's filled d levels too high, so such a compound's gap is typically 0.6 to 1.1 eV too narrow, and can close."], "caution": "Some of these results are doubtful; see the notes after them.", "values": {"host_band_gap_eV": 0.93, "stable_charges": [2, 0, -1], "further_charges_may_be_stable": true, "transition_levels": [{"charges": "+2/0", "above_valence_band_eV": 0.15, "below_conduction_band_eV": 0.78}, {"charges": "0/-1", "above_valence_band_eV": 0.89, "below_conduction_band_eV": 0.04}], "formation_energy_with_fermi_level_at_valence_band_top_eV": {"+2": 1.41, "0": 1.71, "-1": 2.6, "-2": 3.8}, "formation_energy_with_fermi_level_in_mid_gap_eV": 1.71, "growth_for_these_energies": {"favours_the_defect": "most", "chemical_potentials_from_elements_at_0_K_eV": {"Te": -0.25}, "in_equilibrium_with": ["the phases into which the crystal would decompose, in its place", "elemental Ag", "solid Ag₂Te from our own calculations"]}, "opposite_growth": {"chemical_potentials_from_elements_at_0_K_eV": {"Te": 0.0}, "in_equilibrium_with": ["the phases into which the crystal would decompose, in its place", "elemental Te"], "adds_to_formation_energy_eV": 0.25}, "unpaired_electrons": {"+2": 0, "0": 0, "-1": 1}}, "structure": {"cell": {"a": 13.485, "b": 6.165, "c": 6.248, "beta": 116.81}, "sites": [["Ag", "4c", 0.1331, 0, 0.8679], ["In", "4c", 0.1272, 0.5196, 0.3848], ["Te", "2a", 0, 0.2526, 0], ["Se", "2b", 0, 0.7603, 0.5], ["Se", "4c", 0.2507, 0.2659, 0.7412]], "relaxed_in": "r²SCAN+rVV10", "starting_structure": "a calculated one from the Open Quantum Materials Database"}, "ground_state": {"method": "r²SCAN+rVV10", "program": "our DFT code", "energy_above_hull_meV_per_atom": 8, "magnetic_order": "none"}, "notes_on_the_results": {"notes": ["Charges from +2 to −2 were calculated, in a supercell of 48 atoms whose images lie 11.5 Å apart. There, at one mean-value k-point, away from Γ, VASP relaxed 13 defect structures with PBEsol, and then, with r²SCAN+rVV10, the best at each charge that the defect held. A relaxation stops, often at its first step in the second functional, once it is predicted to gain under 4 meV more in the first or 8 meV in the second, and that gain is counted. One that runs out of steps may have up to 50 meV left. The size correction (after Kumagai and Oba) uses a static permittivity of 10.2 to 10.9 by axis, from our DFT code's perturbation theory with r²SCAN. That functional gives this crystal a direct gap of only 0.44 eV, so the permittivity is a rough one, from a coarse k-mesh that avoids the points of high symmetry.", "Aligned by the mean electrostatic potential, HSE06's valence-band top lies 0.32 eV below r²SCAN+rVV10's, and its conduction-band bottom 0.22 eV above r²SCAN+rVV10's, whose gap is 0.39 eV with the supercell's settings. These values leave out spin–orbit coupling, which narrows the ground state's gap by 0.08 eV. Unless it is said below, a deep level stays put while those edges move, so its depth changes by that edge's shift.", "The level (+2/0) takes more than one electron at once, and there the charge +1 lies at most 0.15 eV higher (which is what a free hole adds to the charge of 0), so the size of any negative U isn't known.", "At a charge of +2, its 2 nearest Ag (at first 2.77 Å away) move about 0.5 Å outwards, and its 2 nearest In (at first 2.78 Å away) move about 0.8 Å outwards. At a charge of 0, its 2 nearest Ag (at first 2.77 Å away) move about 0.45 Å outwards, and its 2 nearest In (at first 2.78 Å away) move about 0.6 Å inwards. At a charge of −1, with one unpaired electron and 50% of the atoms' spin on two In and two Se, one Ag atom nearby moves 1.2 Å towards the site, and then has 1 Ag at 2.80 Å, 3 Se at 2.82 to 3.06 Å and 2 In at 2.99 to 3.09 Å, while one other Ag atom moves 1.2 Å towards the site.", "These energies put the crystal 8 meV per atom above its competing phases of other formulas, which is within the functional's error, so it is taken as level with them, which narrows the chemical potentials' range or fixes them.", "That near the valence-band top, and at so high a charge, (+2/0) may not lie in the gap at all, given the error of the correction for the cell's size.", "At a charge of −2, where it isn't stable, the last carriers may be the band's own, which only so small a cell holds near the defect. The level (+2/0) lies inside r²SCAN's own valence band, and would leave the gap if it moved with that edge to HSE06's. The level (0/−1) lies inside r²SCAN's own conduction band, and would leave the gap if it moved with that edge to HSE06's. The level (0/−1) lies so near the conduction-band bottom that the charge −1 may not be stable. Only the nearest neighbours are listed, so longer bonds may be left out."]}, "run_times": {"this_property": ["Our DFT code, r²SCAN single point, 2 runs (8 atoms): 10 s (36 k-points) and 22 s (180 k-points) on 4 vCPUs (AMD EPYC).", "Our DFT code, r²SCAN single point with band energies (8 atoms, 96 k-points, bands at 180 k-points): 14 s on 16 vCPUs (AMD EPYC).", "Our DFT code, r²SCAN single point with band energies, 3 runs (8 atoms, 96 k-points): from 13 s (bands at 6 k-points) to 16 s (bands at 15 k-points) on 4 vCPUs (AMD EPYC), summing to 43 s.", "Our DFT code, HSE06 single point with band energies (8 atoms, 75 k-points, bands at 1 k-point): 2.5 min on 16 vCPUs (AMD EPYC).", "Our DFT code, HSE06 single point (8 atoms, 75 k-points): 1.9 min on 16 vCPUs (AMD EPYC).", "Our DFT code, r²SCAN single point with band energies (8 atoms, 75 k-points, bands at 4 k-points): 13 s on 4 vCPUs (AMD EPYC).", "Our DFT code, r²SCAN DFPT permittivity and Born charges with their ground state (8 atoms, 32 k-points): 1.9 min on 16 vCPUs (AMD EPYC).", "Our DFT code, r²SCAN DFPT Γ-point phonons with their ground state (8 atoms, 32 k-points): 12 min on 16 vCPUs (AMD EPYC).", "pydefect, finite-size charge corrections, 15 runs: 2 to 3 s each on 4 vCPUs (AMD EPYC), summing to 31 s.", "Its runs, timed or not, include those on the perfect crystal, and any on an element, but not those behind its hull of competing phases."]}}